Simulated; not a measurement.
{"formula": "Y5Pb3", "space_group": "P6_3/mcm", "property": "a calculation that gave no result", "of": {"calculation": "the spins' linear response", "settings": {"transition": "Curie", "functional": "r2SCAN"}}, "method": {"name": "the spins' linear response, for the crystal as relaxed in r²SCAN", "program": "dft"}, "caution": "The crystal's structure or ground state is in some doubt; see the notes after the results.", "structure": {"cell": {"a": 9.032, "c": 6.662}, "sites": [["Y", "4d", "1/3", "2/3", 0], ["Y", "6g", 0.239, 0, 0.25], ["Pb", "6g", 0.6066, 0, 0.25]], "relaxed_in": "r²SCAN", "starting_structure": "a calculated one from the Materials Project"}, "ground_state": {"method": "r²SCAN", "program": "dft", "energy_above_hull_meV_per_atom": 0, "magnetic_order": "ferromagnetic", "kind_of_order_is_decided_in_this_method": false}, "notes_on_the_results": {"notes": ["The calculation in r²SCAN gave no ordering temperature. In this calculation the moments die, so there is nothing to couple.", "The remaining notes are on the crystal's structure and ground state.", "The magnetic order is undecided, since the lowest states are too close to rank with confidence. DFT often gives a metal weak moments that the real one lacks, so this one's may not be real."]}, "run_times": {"this_calculation": ["r²SCAN single point (16 atoms, 36 k-points, spin-polarised, light settings): 31 s on 4 vCPUs (AMD EPYC)."]}}